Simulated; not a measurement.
{"formula": "Sr6TiO8", "space_group": "Fm-3m", "property": "electronic permittivity and Born charges", "method": {"name": "HSE06 perturbation theory, with the ions held, on the structure from r²SCAN", "program": "dft", "known_error": "In our tests of HSE06 on 19 crystals without moments, the electronic permittivity was typically 2% from the measured one, and at worst 35% too low."}, "notes": ["The indices and the reflectance, at normal incidence, hold well below the gap and above the vibrations, and the polarisability is by Clausius and Mossotti's relation.", "Tensors have x along a and y in the plane of a and b, and a Born tensor is that of the atom at its site's listed position, with a row for each direction of the field. An element's sites are numbered in the structure's order.", "The structure's stability wasn't tested in HSE06.", "The remaining notes are on the crystal's structure and ground state.", "In a wide-gap oxide of Ti, V, Nb, Ta, Mo or W, the gap in r²SCAN is typically 0 to 15% below the measured edge of absorption, by our tests."], "structure": {"cell": {"a": 10.024}, "sites": [["Sr", "24d", 0, 0.25, 0.25], ["Ti", "4a", 0, 0, 0], ["O", "8c", 0.25, 0.25, 0.25], ["O", "24e", 0.203, 0, 0]], "relaxed_in": "r²SCAN", "starting_structure": "a guess, made by putting other elements into a structure that a learned potential had relaxed, and scaling its cell"}, "values": {"electronic_permittivity": 3.37, "refractive_index": 1.84, "principal_refractive_indices": [1.836, 1.836, 1.836], "birefringence": 0.0, "reflectance_below_the_gap": 0.087, "electronic_polarisability_Å3_per_formula_unit": 26.5, "electronic_permittivity_tensor": [[3.37, 0, 0], [0, 3.37, 0], [0, 0, 3.37]], "born_charges_e": [{"site": "Sr", "mean": 2.41, "tensor": [[2.49, 0, 0], [0, 2.38, 0.84], [0, 0.84, 2.38]]}, {"site": "Ti", "mean": 4.64}, {"site": "O1", "mean": -2.36}, {"site": "O2", "mean": -2.4, "tensor": [[-3.02, 0, 0], [0, -2.09, 0], [0, 0, -2.09]]}]}, "ground_state": {"method": "r²SCAN", "program": "dft", "energy_above_hull_meV_per_atom": 74, "magnetic_order": "none"}, "run_times": {"this_property": ["HSE06 single point (15 atoms, 2×2×2 k-mesh): 7 s on 16 vCPUs (AMD EPYC).", "HSE06 DFPT permittivity and Born charges with their ground state (15 atoms, 2×2×2 k-mesh, 2×2×2 k-mesh for the field's response in a reduced basis, 6×6×6 k-mesh for the sum of the electric susceptibility, 2×2×2 k-mesh for the exact exchange in that response): 9.3 min on 16 vCPUs (AMD EPYC).", "Together these used 2.5 vCPU-hours."]}}